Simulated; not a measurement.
{"formula": "Ca2CuAuAs2", "space_group": "P-6m2", "property": "plasma frequency and Fermi velocity", "method": {"name": "r²SCAN", "program": "The DFT code and BoltzTraP2 26.3.1", "known_error": "In our tests on 28 metals, its plasma frequencies missed the measured ones by 13% in the median and were mostly too high, most of all in the magnets Fe and FeSn, at 1.7 and 2.6 times the measured."}, "notes": ["BoltzTraP2 interpolated the bands from 10154 irreducible k-points. The sums over the Fermi surface are at 300 K, without spin–orbit coupling. The plasma frequency is Drude's, unscreened. All electrons are taken to have one mean free path λ, which isn't calculated. Correlations that make electrons heavier are left out."], "caution": "Some of these results are doubtful; see the notes after them.", "structure": {"cell": {"a": 4.306, "c": 7.939}, "sites": [["Ca", "2g", 0, 0, 0.2469], ["Cu", "1c", "1/3", "2/3", 0], ["Au", "1f", "2/3", "1/3", 0.5], ["As", "1d", "1/3", "2/3", 0.5], ["As", "1e", "2/3", "1/3", 0]], "relaxed_in": "r²SCAN", "starting_structure": "a calculated one from the Open Quantum Materials Database"}, "values": {"plasma_frequency_eV": 0.66, "rms_fermi_velocity_1e5_m_per_s": 4.75, "resistivity_times_mean_free_path_1e-16_ohm_m2": 623, "lowest_plasma_frequency_eV": 0.24, "highest_plasma_frequency_eV": 0.79, "resistivity_times_mean_free_path_along_best_axis_1e-16_ohm_m2": 456, "resistivity_times_mean_free_path_along_worst_axis_1e-16_ohm_m2": null}, "ground_state": {"method": "r²SCAN", "program": "dft", "energy_above_hull_meV_per_atom": 27, "magnetic_order": "none"}, "notes_on_the_results": {"notes": ["The plasma frequency is 0.79 eV in the ab plane and 0.24 along c, with a root mean square of 0.66. On their own k-mesh, these sums have 0.016 states per eV and atom at the Fermi level.", "The resistivity times λ is 456 × 10⁻¹⁶ Ω m² in the ab plane and 2300 along c, with a harmonic mean of 623. A product of over 999 isn't given as a value, since it is only rough, and the k-mesh's noise can make it far too low.", "In this method it has few carriers, whose number rests on a slight overlap of the bands, so these figures are only rough.", "The remaining notes are on the crystal's structure and ground state.", "The crystal's relaxation began in space group P3m1 with 6 atoms in the primitive cell, and ended within 0.03 Å of the higher symmetry of space group P-6m2."]}, "run_times": {"this_property": ["r²SCAN single point with band energies, 2 runs (6 atoms, 405 k-points): 20 s (bands at 84 k-points) and 24 s (bands at 202 k-points) on 4 vCPUs (AMD EPYC).", "r²SCAN single point with band energies, 14 runs (6 atoms, 405 k-points): from 9 s (bands at 320 k-points) to 36 s (bands at 1,991 k-points) on 16 vCPUs (AMD EPYC), summing to 5.4 min.", "BoltzTraP2, band interpolation and Boltzmann transport, 4 runs (6 atoms, 4 bands): from 3 s (84 irreducible k-points) to 12 s (1,419 irreducible k-points) on 4 vCPUs (AMD EPYC), summing to 21 s.", "BoltzTraP2, band interpolation and Boltzmann transport, 2 runs (6 atoms, 4 bands): 68 s (3,982 irreducible k-points) and 7.0 min (10,154 irreducible k-points) on 32 vCPUs (AMD EPYC).", "Together these used 5.9 vCPU-hours."]}}